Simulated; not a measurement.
{"formula": "Nb2CoRh", "space_group": "P4/mmm", "property": "Bader charges", "method": {"name": "r²SCAN, with Bader's analysis of the density", "program": "our DFT code", "known_error": "In our tests on over 100 crystals, our DFT code's and VASP's mean charges of an element differed by 0.01 e in the median, and by about 0.3 e at most, in perchlorates, where our DFT code's match a calculation with all the electrons."}, "notes": ["A Bader charge is not an oxidation state: in a salt it's usually smaller, and in an alloy it also counts how the atoms share the space.", "Our own script averages the atoms' charges, and gives any maximum of the density on a bond between two like atoms of a non-metal or metalloid to those atoms.", "Electrons between the atoms, as in an electride, count as an atom's unless the density has a maximum there.", "The remaining notes are on the crystal's structure and ground state.", "r²SCAN puts the magnetic metals Cr, Fe and Co too low in energy beside many of their compounds, so one that has been made can seem unstable, most of all where that element is among its competing phases.", "r²SCAN can give a metal moments that are too large, or that the real one lacks, and can choose the wrong order."], "values": {"mean_charges_e": {"Nb": 0.91, "Co": -0.79, "Rh": -1.04}, "mean_basin_volumes_Å3": {"Nb": 14.0, "Co": 14.3, "Rh": 17.8}}, "structure": {"cell": {"a": 2.868, "c": 7.316}, "sites": [["Nb", "2g", 0, 0, 0.2381], ["Co", "1c", 0.5, 0.5, 0], ["Rh", "1d", 0.5, 0.5, 0.5]], "relaxed_in": "r²SCAN", "starting_structure": "a calculated one from the Alexandria database"}, "ground_state": {"method": "r²SCAN", "program": "our DFT code", "energy_above_hull_meV_per_atom": 53, "magnetic_order": "antiferromagnetic"}, "run_times": {"this_property": ["Our DFT code, r²SCAN single point with Bader charges (8 atoms, 720 k-points, spin-polarised): 79 s on 4 vCPUs (Intel Xeon)."]}}